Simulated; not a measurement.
{"formula": "RhPd4Au", "space_group": "C2/m", "property": "band gap", "method": {"name": "HSE06, without phonons or spin–orbit coupling", "program": "dft", "known_error": "In our tests HSE06 closed several narrow gaps, of up to 0.3 eV, and an optical one of 0.75 eV. A zero can also be false where the real crystal has a lower symmetry."}, "notes": ["The remaining notes are on the crystal's structure and ground state.", "The magnetic orders were compared without spin–orbit coupling, which is strong on Rh, and can change which is lowest.", "r²SCAN can give a metal moments that are too large, or that the real one lacks, and can choose the wrong order."], "structure": {"cell": {"a": 9.649, "b": 5.565, "c": 6.81, "beta": 90.16}, "sites": [["Rh", "4i", 0.0806, 0, 0.6628], ["Pd", "4g", 0, 0.2442, 0], ["Pd", "4i", 0.2484, 0, 0.9937], ["Pd", "8j", 0.167, 0.248, 0.3336], ["Au", "4i", 0.416, 0, 0.329]], "relaxed_in": "r²SCAN", "starting_structure": "a calculated one from the Alexandria database"}, "values": {"band_gap_eV": 0.0}, "ground_state": {"method": "r²SCAN", "program": "dft", "energy_above_hull_meV_per_atom": 68, "band_gap_eV": 0.0, "band_gap_with_spin_orbit_eV": 0.0, "magnetic_order": "ferromagnetic"}, "notes_on_the_results": {"notes": ["Neither spin has a gap at the Fermi level in HSE06."]}, "run_times": {"this_property": ["HSE06 single point with band energies (12 atoms, 90 k-points, bands at 14 k-points, spin-polarised): 4.8 min on 16 vCPUs (Intel Xeon).", "HSE06 single point (12 atoms, 90 k-points, spin-polarised): 3.7 min on 16 vCPUs (Intel Xeon).", "Together these used 2.3 vCPU-hours."]}}